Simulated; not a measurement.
{"formula": "Sc4Ni3Cu", "space_group": "P4/mmm", "property": "electric field gradients and quadrupole couplings", "method": {"name": "r²SCAN", "program": "dft", "known_error": "In our tests on 74 crystals, 83 quadrupole couplings of various elements lay typically 10% from the measured ones, and within 25% four times in five, though small ones can be far off."}, "caution": "Some of these results are doubtful; see the notes after them.", "structure": {"cell": {"a": 3.173, "c": 12.645}, "sites": [["Sc", "2g", 0, 0, 0.1227], ["Sc", "2g", 0, 0, 0.3686], ["Ni", "1c", 0.5, 0.5, 0], ["Ni", "2h", 0.5, 0.5, 0.2447], ["Cu", "1d", 0.5, 0.5, 0.5]], "relaxed_in": "r²SCAN", "starting_structure": "a calculated one from the Alexandria database"}, "values": {"sites": null}, "ground_state": {"method": "r²SCAN", "program": "dft", "energy_above_hull_meV_per_atom": 0, "magnetic_order": "none"}, "notes_on_the_results": {"notes": ["The gradients are for atoms at rest. Vzz is the tensor's principal value of largest size, in 10²¹ V/m², and η its asymmetry. C_Q is the size of eQVzz/h, for ⁶³Cu, which has spin 3/2 and Q = −220 mb (Stone, IAEA, INDC(NDS)-0833, 2021). A site's number counts its element's sites in the structure's order. None is given as a value, since a gradient at Cu didn't settle.", "The gradient at Cu didn't settle, since its Vzz of about +0.38 changes by 0.21 on a coarser mesh of k-points.", "Vzz at other sites: Sc1 +0.70, Sc2 −0.34, Ni1 −0.08, Ni2 +0.09. Vzz at Ni is unsure, since it changes much with the k-points.", "At another element's site that isn't called unsure, a coarser mesh of k-points may change the gradient by up to a quarter, or by 0.04 × 10²¹ V/m² where it is small."]}, "run_times": {"this_property": ["r²SCAN single point with electric field gradients (8 atoms, 3,240 k-points): 20 s on 16 vCPUs (AMD EPYC).", "r²SCAN single point with electric field gradients (8 atoms, 1,452 k-points): 37 s on 4 vCPUs (AMD EPYC).", "Together these used 7.8 vCPU-minutes."]}}